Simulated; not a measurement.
{"formula": "KMgBO3", "space_group": "P2_13", "property": "lattice thermal conductivity", "of": {"temperature_K": 300}, "method": {"name": "the phonons' Boltzmann equation with three-phonon, four-phonon and isotope scattering, and wave-like tunnelling between branches, on forces from r²SCAN", "program": "The DFT code, phono3py 4.13 and FourPhonon 1.3, with our own scripts for the force constants", "known_error": "In our test of r²SCAN near 300 K on 44 crystals that are bonded in three dimensions, it lay typically 13% above single crystals' measured values and 50% above polycrystals', and one in ten was off by a factor of 2."}, "notes": ["The conductivity is a mean over directions, for the perfect lattice as it is at 0 K, whether or not that survives to this temperature.", "The force constants were fitted to the forces in 58 randomly displaced supercells, with Born charges found by perturbation theory with r²SCAN.", "The strongest bonds set the cubic forces' share, which says little of a loosely held atom.", "The carriers' medians are weighted by the heat that each mode carries, and that of the free path needn't be the product of the other two. These medians follow whichever modes still carry the heat, so more scattering can raise them.", "Branches are counted from the lowest at each wavevector.", "The phonons' mesh has 343 wavevectors, and a listed mode's share of the heat is that of all its equivalent wavevectors together. The modes nearest Γ also stand for the longer waves that the mesh misses, so their shares, and those of the lowest frequencies, depend on the mesh.", "Tunnelling between branches is in the conductivity, and is left out of the shares of the heat and of the medians.", "Wavevectors q are in the reciprocal axes of the conventional cell.", "The remaining notes are on the crystal's structure and ground state.", "The gap in r²SCAN is typically 20 to 30% too narrow, by our tests."], "structure": {"cell": {"a": 6.813}, "sites": [["K", "4a", 0.1152, 0.1152, 0.1152], ["Mg", "4a", 0.3939, 0.3939, 0.3939], ["B", "4a", 0.8444, 0.8444, 0.8444], ["O", "12b", 0.0047, 0.3345, 0.7891]], "relaxed_in": "r²SCAN", "starting_structure": "a measured one from the Crystallography Open Database"}, "values": {"conductivity_W_per_m_K": 2.4, "isotopically_pure_conductivity_W_per_m_K": 2.4, "conductivity_in_100_nm_grains_W_per_m_K": 2.0, "frequency_below_which_heat_is_carried_in_100_nm_grains_cm-1": {"50%": 70, "90%": 182}, "percent_of_heat_by_the_lowest_three_branches_in_100_nm_grains": 74, "lattice_thermal_diffusivity_mm2_per_s": 1.1, "isochoric_heat_capacity_MJ_per_m3_K": 2.17, "heat_carriers": {"median_free_path_nm": 14, "median_speed_km_per_s": 2.9, "median_lifetime_ps": 4.4, "percent_of_heat_capacity_that_carries_half_the_heat": 0.98}, "frequency_below_which_heat_is_carried_cm-1": {"50%": 63, "90%": 163}, "percent_of_heat_by_frequency_cm-1": {"0 to 25": 10, "25 to 50": 24, "50 to 75": 30, "75 to 100": 17, "100 to 125": 4, "125 to 150": 3, "150 to 175": 2, "175 to 200": 2, "200 to 225": 1, "225 to 250": 1, "over 250": 5}, "percent_of_heat_by_branch": {"1": 27, "2": 26, "3": 26, "4": 3, "5": 1, "6": 1, "7 to 72": 16}, "modes_that_carry_the_most_heat": [{"branch": 3, "at": "q = (1/7, 0, 0)", "equivalent_wavevectors": 6, "frequency_cm-1": 41, "speed_km_per_s": 5.8, "lifetime_ps": 12, "percent_of_heat": 8.7}, {"branch": 3, "at": "q = (1/7, 1/7, 0)", "equivalent_wavevectors": 12, "frequency_cm-1": 60, "speed_km_per_s": 5.8, "lifetime_ps": 5.5, "percent_of_heat": 6.4}, {"branch": 1, "at": "q = (1/7, 0, 0)", "equivalent_wavevectors": 6, "frequency_cm-1": 23, "speed_km_per_s": 3.3, "lifetime_ps": 22, "percent_of_heat": 5.2}, {"branch": 2, "at": "q = (1/7, 0, 0)", "equivalent_wavevectors": 6, "frequency_cm-1": 23, "speed_km_per_s": 3.2, "lifetime_ps": 23, "percent_of_heat": 5.0}, {"branch": 1, "at": "q = (1/7, 1/7, 0)", "equivalent_wavevectors": 12, "frequency_cm-1": 29, "speed_km_per_s": 2.9, "lifetime_ps": 13, "percent_of_heat": 3.8}, {"branch": 2, "at": "q = (1/7, 1/7, 0)", "equivalent_wavevectors": 12, "frequency_cm-1": 33, "speed_km_per_s": 3.2, "lifetime_ps": 10, "percent_of_heat": 3.6}, {"branch": 3, "at": "q = (1/7, 1/7, 1/7)", "equivalent_wavevectors": 8, "frequency_cm-1": 73, "speed_km_per_s": 5.4, "lifetime_ps": 4.6, "percent_of_heat": 2.8}, {"branch": 2, "at": "q = (2/7, 1/7, 1/7)", "equivalent_wavevectors": 24, "frequency_cm-1": 55, "speed_km_per_s": 3.0, "lifetime_ps": 5.1, "percent_of_heat": 2.5}], "heat_capacity_weighted_anharmonic_linewidth_percent_of_frequency": 3.1, "cubic_forces_at_classical_thermal_displacements_percent_of_harmonic": 14, "four_phonon_percent_of_heat_carrying_phonons_scattering": 12, "tunnelling_percent_of_conductivity": 16}, "ground_state": {"method": "r²SCAN", "program": "dft", "energy_above_hull_meV_per_atom": 1, "magnetic_order": "none"}, "notes_on_the_results": {"notes": ["The conductivity would be 13% higher without four-phonon scattering, and unchanged in the relaxation-time approximation.", "Our own correction for the longest sound waves, which phono3py's mesh samples poorly, gives 12% of the conductivity.", "The grains' walls are taken to scatter every phonon. The conductivity in grains includes 0.38 W/(m K) of tunnelling, which was calculated again with the walls' scattering added to the modes' widths.", "Tunnelling isn't calculated again for the mean values without four-phonon scattering and with one isotope of each element, but is held at 0.38 W/(m K).", "By the fitted force constants, the lowest optical mode at Γ is 102 cm⁻¹, with 43% of its kinetic energy on O and 42% on K; and the lowest mode of the waves that double the cell, at X, is 76 cm⁻¹, moving the atoms mostly across the wavevector, with 39% of its kinetic energy on K, 38% on O and 16% on Mg. A mode can be low because its atoms are heavy, so these shares needn't show which atom is held most loosely.", "A separate calculation of its harmonic spectrum, by frozen waves, found no imaginary mode at its own wavevectors."]}, "run_times": {"this_property": ["Drawing of randomly displaced supercells: 2 s on 4 vCPUs (AMD EPYC).", "r²SCAN single point, 62 runs: from 6 s (72 atoms, 4 k-points) to 23 s (120 atoms, 2×2×2 k-mesh) on 16 vCPUs (AMD EPYC), summing to 11 min.", "r²SCAN DFPT permittivity and Born charges with their ground state (24 atoms, 32 k-points, further k-points of its own for the field's response): 11 s on 16 vCPUs (AMD EPYC).", "phono3py and FourPhonon, phonon Boltzmann transport with three-phonon scattering and randomly sampled four-phonon processes, after a fit of force constants to given forces (24 atoms, 343 three-phonon q-points): 3.2 min on 16 vCPUs (AMD EPYC).", "Together these used 4.0 vCPU-hours."]}}